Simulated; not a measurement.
{"film": "amorphous InGaZnO₄ of low density (5.53 g/cm³)", "defect": "one H in an oxygen vacancy", "method": "Plane-wave PAW DFT in VASP 6.6.1, with the potentials In_d, Ga_d_GW, Zn, O and H, at 450 eV, in a periodic amorphous cell of about 72 metal atoms, made self-consistent at the one k-point (¼, ¼, ¼). Each run begins with a rough one in PBEsol, which in a charged cell gives a BRMIX warning, as it starts from neutral atoms. Every run is a single point at a structure that r²SCAN relaxed in our DFT code, in a cell that a learned potential had quenched. A defect's structure is a minimum from a search about one site. It needn't be the lowest there, nor its charge the stable one. The cell has one defect for about 100 O, and a uniform background cancels any charge. Its O are matched to the perfect film's by the least movement, which also names any vacant site, and a distance from the defect is from the nearest of that site and its H. r²SCAN and LAK are meta-GGAs, and HSE06 is a screened hybrid. A quadrupole coupling, as NMR sees it, is C_Q = eQV_zz/h, where V_zz is the largest principal value in size of the electric field gradient at the nucleus, with the atoms at rest and no spin. η is that tensor's asymmetry, from 0 to 1, and near 1 the sign of C_Q means little. Q is 2.85783 for ²H, −25.58 for ¹⁷O, 772 for ¹¹⁵In, 107 for ⁷¹Ga and 122 for ⁶⁷Zn, in mb (Pyykkö, Mol. Phys. 116, 1328, 2018), the last good to 8%. The cores are frozen, so their polarisation is left out. The atoms described are any H, any hydroxyl's O, the nearest metal to any H on metal and, where electrons are trapped, the nearby metal or pair of metals whose spheres gain most s electrons in r²SCAN. Beside an H, those must also match the metals that hold the electrons in our DFT code. If that leaves no O or no metal, the most changed one is added, which is that within 4 Å whose 1s level the defect moves most, up or down. In, Ga and Zn count as bonded to O within 2.65, 2.35 and 2.5 Å, and to H within 2.45, 2.2 and 2.25, and H to O within 1.3.", "film's_making": "The film is modelled by 8 cubic, periodic and stoichiometric cells of 168 atoms, with no surface and no hydrogen of their own. A learned potential cooled each from a melt, at 10 K/ps from 1,900 to 700 K, in a swollen box that it then released, which left it less dense, with wider voids. r²SCAN relaxed the cells to zero pressure, though a cube keeps a shear stress of about 1 GPa, and aged them: it put a vacancy (neutral, and +2) or a proton at each O, or a hydride beside each metal atom, relaxed, undid that and relaxed again, and kept any form that was over 0.04 eV lower with no O–O or metal–metal bond. A wider search can still find lower ones. A sputtered or ALD film isn't made so, and its structure may differ.", "known_errors": "Against PySCF's r²SCAN with all electrons in 11 small molecules, the gradients at In, Ga and Zn were on average 10 to 12% too small with the usual potentials, and 2 to 4% with semicore ones, which free the next s and p shells. With either they were about 4% too small at O, and 3% too large at H. In four cells of amorphous InGaZnO₄, semicore potentials raised In's by 10%, Ga's by 9% and Zn's by 4%. No value here is corrected for that. In five defects' cells with the usual potentials, a cutoff of 600 eV or four k-points moved an element's in r²SCAN by under 1% on average. No larger cell was tried, and no second code has repeated a film.", "lab_check": "Against seven measured couplings of Zn, Ga and O in crystalline oxides and hydroxides, r²SCAN's median miss was 20%, which misses our bar of 15%, LAK's 20% and HSE06's 18%. r²SCAN's were 20 to 26% too small at three Ga, 43% at the one Zn, and up to 17% too large at three O. With semicore potentials, which we tried afterwards, its median miss was 18%. We found none at In or H, or in a film.", "series": "Quadrupole couplings: single H atoms in oxygen vacancies in amorphous InGaZnO₄ of low density (5.53 g/cm³)", "cell": {"name": "cell 8, site 88", "atoms_with_no_defect": "In24 Ga24 Zn24 O96", "side_Å": 13.19, "film's_density_g/cm³": 5.53}, "charge": "+1", "hydrogen_is": "H on metal", "metals_about_the_vacant_site_in_the_perfect_film": "InGa2", "atoms_within_4_Å_of_the_defect_or_described_below,_by_their_numbers_in_this_cell,_xyz_in_Å": "the vacant site: 0.15 0.22 0.00; H 167: 0.00 0.00 0.00; Ga 33: -1.53 0.60 0.50; Ga 38: 0.73 -1.13 -1.08; In 9: 1.21 1.91 0.90; O 155: 1.50 2.10 -1.11; O 79: -1.80 -0.60 1.83; O 77: 1.27 0.56 2.40; O 104: -0.99 2.25 1.37; O 129: -0.17 -0.80 -2.61; O 88: 2.49 -0.74 -1.11; O 140: -2.57 0.56 -0.92; O 154: 0.86 -2.78 -0.36; Zn 62: -2.07 -0.46 -2.51; In 10: -0.34 -0.51 3.32; In 17: 2.91 1.02 -2.23; O 86: -1.03 3.39 -1.37; Ga 47: 0.67 3.55 -1.97", "nuclei": [{"nucleus": "²H of atom 167", "is": "an H on metal", "neighbours_(and_how_many_O_each_metal_has)": "Ga at 1.72 Å (3 O), Ga at 1.72 Å (3 O), In at 2.43 Å (4 O); nearest O at 2.64 and 2.73 Å", "C_Q_MHz": {"r²SCAN": 0.076, "LAK": 0.078, "HSE06": 0.079}, "η": {"r²SCAN": 0.34, "LAK": 0.34, "HSE06": 0.33}}, {"nucleus": "¹⁷O of atom 104", "is": "the most changed O within 4 Å", "neighbours_(and_how_many_O_each_metal_has)": "Ga at 1.94 Å (3 O), Ga at 1.94 Å (4 O), Zn at 2.17 Å (4 O), In at 2.27 Å (4 O)", "from_the_defect_Å": 2.7, "in_the_perfect_film": "Ga at 1.90 Å (4 O), Ga at 1.97 Å (4 O), Zn at 2.09 Å (4 O), In at 2.36 Å (5 O)", "moved_from_there_Å": 0.08, "in_the_perfect_film_in_r²SCAN": {"C_Q_MHz": -2.4, "η": 0.45}, "C_Q_MHz": {"r²SCAN": -3.09, "LAK": -2.97, "HSE06": -3.21}, "η": {"r²SCAN": 0.6, "LAK": 0.66, "HSE06": 0.59}}, {"nucleus": "⁷¹Ga of atom 33", "is": "the nearest metal to an H on metal", "neighbours": "O at 1.76, 1.82 and 1.94 Å; H at 1.72 Å; nearest metal Zn at 3.03 Å", "from_the_defect_Å": 1.72, "in_the_perfect_film": "O at 1.78, 1.82, 1.84 and 1.97 Å; nearest metal In at 3.03 Å", "moved_from_there_Å": 0.06, "in_the_perfect_film_in_r²SCAN": {"C_Q_MHz": -21.4, "η": 0.92}, "C_Q_MHz": {"r²SCAN": -30.2, "LAK": -30.2, "HSE06": -31.9}, "η": {"r²SCAN": 0.78, "LAK": 0.78, "HSE06": 0.77}}], "other_atoms_within_4_Å": {"columns": "the atom (and its neighbours), its distance from the defect in Å, C_Q in MHz in the perfect film in r²SCAN, the same here in r²SCAN, LAK and HSE06, and η here in r²SCAN", "rows": ["Ga 38 (3 O and 1 H, was 4 O) 1.72 -12.1 24.7 24.8 26.4 0.80", "In 9 (4 O and 1 H, was 5 O) 2.18 471 383 375 408 0.84", "O 155 (In2Ga, was In2Ga2) 2.57 2.23 5.29 4.89 5.53 0.62", "O 79 (In2Ga) 2.64 5.39 5.21 4.77 5.44 0.27", "O 77 (In2Zn) 2.67 -3.81 -4.85 -4.57 -5.08 0.68", "O 129 (InGaZn) 2.73 5.68 5.74 5.25 5.98 0.46", "O 88 (In2Ga) 2.77 4.36 3.99 -3.59 4.29 0.95", "O 140 (GaZn2) 2.79 5.18 5.36 4.90 5.56 0.56", "O 154 (Ga2Zn) 2.94 5.34 5.37 4.92 5.62 0.48", "Zn 62 (4 O) 3.29 17.7 16.5 16.8 16.9 0.19", "In 10 (5 O) 3.37 307 288 283 306 0.74", "In 17 (5 O) 3.64 204 -193 -190 -208 0.91", "O 86 (GaZn2) 3.65 4.35 4.58 4.24 4.72 0.65", "Ga 47 (4 O) 3.90 18.7 16.2 16.2 16.9 0.64"]}, "run_times": ["r²SCAN ground state, with core levels and field gradients, in VASP, 2 runs (168 atoms): 626 to 925 s each on 16 vCPUs (AMD EPYC, Intel Xeon).", "LAK ground state, with core levels and field gradients, in VASP (168 atoms): 856 s on 16 vCPUs (AMD EPYC).", "HSE06 ground state, with core levels and field gradients, in VASP (168 atoms): 3,053 s on 16 vCPUs (AMD EPYC)."]}